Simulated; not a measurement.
{"formula": "NbNiPd", "space_group": "Cmcm", "property": "relaxed structure and formation energy", "method": {"name": "r²SCAN", "program": "dft", "known_error": "On alloys and other crystals with few anions or none in our tests, it missed measured formation enthalpies by 0.05 eV per atom and volumes by 1.5% on average. Its competing phases and elements may have used any of our builds. Put on one zero, their energies agreed within 0.13 meV per atom in nine of ten, but about one magnetic run in fifty ended in another state."}, "notes": ["A learned potential took the relaxation's first steps, and DFT finished it. No distortion of lower symmetry was looked for, except any that an order of spins or orbitals brings, so the crystal may be unstable against one.", "The hull is built from a list of measured and predicted phases of these elements, in the same method. Most of those were relaxed by a learned potential and then loosely by DFT, which in a few left the potential's cell as it was.", "In our tests the cohesive energies of 22 transition metals missed by 0.4 eV per atom on average, and a compound carries its elements' errors in proportion.", "The states at the Fermi level are averaged over about 0.1 eV.", "The formation energy is relative to bcc Nb, ferromagnetic fcc Ni and fcc Pd (ferromagnetic in r²SCAN, unlike the real metal; the moments lower that metal by about 10 meV per Pd atom).", "Our list of phases has no other structure of this formula, so none was compared."], "structure": {"cell": {"a": 2.761, "b": 14.022, "c": 4.387}, "sites": [["Nb", "4c", 0, 0.1038, 0.25], ["Ni", "4c", 0, 0.4493, 0.25], ["Pd", "4c", 0, 0.7846, 0.25]], "relaxed_in": "r²SCAN", "before_relaxation": {"source": "a calculated one from the Alexandria database", "space_group": "Cmcm", "cell": {"a": 2.802, "b": 14.131, "c": 4.423}, "sites": [["Nb", "4c", 0, 0.1036, 0.25], ["Ni", "4c", 0, 0.4486, 0.25], ["Pd", "4c", 0, 0.7836, 0.25]]}}, "values": {"formation_energy_eV_per_atom": -0.334, "energy_above_hull_meV_per_atom": 15, "cohesive_energy_eV_per_atom": 5.4, "band_gap_eV": 0.0, "states_at_fermi_level_per_eV_per_atom": 0.55, "unenhanced_sommerfeld_coefficient_mJ_per_K2_per_mol_of_atoms": 1.3, "density_g_per_cm3": 10.09, "volume_Å3_per_atom": 14.15, "magnetic_order": "none", "dimensions_of_bonding": 3, "is_polar": false, "nearest_neighbours_Å": {"Nb–Ni": 2.57, "Ni–Pd": 2.69}, "neighbours": {"Nb": "6 Ni (2 at 2.57 and 4 at 2.70 Å), 4 Pd (2 at 2.69 and 2 at 2.89 Å) and 2 Nb at 2.76 Å [anticuboctahedron]", "Ni": "6 Nb (2 at 2.57 and 4 at 2.70 Å), 4 Ni (2 at 2.61 and 2 at 2.76 Å) and 2 Pd at 2.69 Å [anticuboctahedron]", "Pd": "2 Ni at 2.69 Å, 4 Nb (2 at 2.69 and 2 at 2.89 Å) and 6 Pd (2 at 2.76 and 4 at 2.77 Å) [anticuboctahedron]"}, "lowest_mixture_of_other_formulas": [{"formula": "NbPd2", "space_group": "Immm", "share_of_atoms": 0.5, "formation_energy_eV_per_atom": -0.436, "structure_is_from": "the Materials Project"}, {"formula": "NbNi3", "space_group": "Pmmn", "share_of_atoms": 0.356, "formation_energy_eV_per_atom": -0.281, "structure_is_from": "the Materials Project"}, {"formula": "Nb7Ni6", "space_group": "R-3m", "share_of_atoms": 0.144, "formation_energy_eV_per_atom": -0.21, "structure_is_from": "the Materials Project"}], "energy_above_that_mixture_meV_per_atom": 15}, "notes_on_the_results": {"notes": ["No lower state came from starting with parallel or opposed spins."]}, "run_times": {"relaxation_and_ground_state": ["The learned potential PET-OMat, first guess at the structure, which DFT may not use (6 atoms): 8 s on 4 vCPUs (AMD EPYC).", "r²SCAN single point, 10 runs: from 7 s (6 atoms, 360 k-points, light settings) to 25 s (12 atoms, 200 k-points, spin-polarised, light settings) on 4 vCPUs (AMD EPYC), summing to 2.2 min.", "r²SCAN single point, 3 runs (12 atoms, spin-polarised, light settings): from 13 s to 14 s (both of those: 200 k-points) on 16 vCPUs (AMD EPYC), summing to 40 s.", "r²SCAN relaxation (6 atoms, 450 k-points, 6 steps): 21 s on 4 vCPUs (AMD EPYC).", "r²SCAN relaxation (6 atoms, 1,080 k-points, 5 steps): 10 s on 16 vCPUs (AMD EPYC).", "r²SCAN single point with band energies (6 atoms, 480 k-points, bands at 415 k-points): 7 s on 16 vCPUs (AMD EPYC).", "Together these used 26 vCPU-minutes."]}}